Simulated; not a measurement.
{"formula": "BaSr3Sb2O", "space_group": "I4mm", "property": "Seebeck coefficient against doping and temperature", "of": {"carriers": "holes"}, "method": {"name": "Boltzmann equation at a constant relaxation time, on HSE06's bands with spin–orbit coupling, as our own script fitted them to its levels and r²SCAN's", "program": "The DFT code and BoltzTraP2 26.3.1", "known_error": "In our tests on 16 doped crystals with gaps under 1 eV in r²SCAN, it missed 66 measured coefficients by 20 μV/K in the median, and nine in ten by under 70. Our checks add no k-points between the lines that a note describes, so a value can occasionally be off by several times what they show, above all where many bands cross near an edge, as in a supercell."}, "notes": ["Each mass is that of one parabolic band with as many holes and the same conductivity or Seebeck coefficient.", "While one sign of carrier conducts, the coefficient depends on how the relaxation time changes with energy, and not on its length. The second set of values has scattering in proportion to the density of states, which in doped crystals missed measurements by more, nearly always falling short, and sometimes had the wrong sign.", "The highest power factor is sought among the dopings of 10¹⁷ to 10²¹ per cm³ that give the coefficient the carriers' own sign, and leave the Fermi level within 0.5 eV of the gap.", "Doping only moves the Fermi level in the static crystal's bands, which is crude at 10²¹ per cm³. Phonon drag and polarons are left out, and whether the crystal can be so doped or so heated isn't calculated.", "The remaining notes are on the crystal's structure and ground state.", "Without spin–orbit coupling, a narrow gap in r²SCAN+rVV10 of a compound of Sb, Te, Hg or Tl can be too wide as well as too narrow.", "With spin–orbit coupling a gap in r²SCAN+rVV10 is usually too narrow, so it needn't be nearer the real one than the gap without."], "caution": "Some of these results are doubtful; see the notes after them.", "values": {"net_doping_per_cm3": [1e+18, 1e+19, 1e+20, 1e+21], "seebeck_coefficient_microvolt_per_K": {"300 K": [417, 226, 67, 22], "600 K": [504, 308, 130, 44], "900 K": [561, 366, 182, 69]}, "seebeck_coefficient_with_scattering_by_density_of_states_microvolt_per_K": {"300 K": [359, 173, 35, -11], "600 K": [449, 254, 76, -18], "900 K": [494, 302, 114, -14]}, "seebeck_coefficient_by_axis_microvolt_per_K": {"a": {"300 K": [417, 226, 67, 23], "600 K": [503, 307, 128, 45], "900 K": [559, 364, 180, 70]}, "c": {"300 K": [362, 169, null, 12], "600 K": [559, 373, 260, 29], "900 K": [646, 464, 279, 53]}}, "conductivity_over_relaxation_time_1e18_per_ohm_m_s": {"300 K": [0.091, 0.88, 6.9, 29], "600 K": [0.072, 0.71, 5.9, 27], "900 K": [0.057, 0.56, 4.9, 26]}, "conductivity_over_relaxation_time_by_axis_1e18_per_ohm_m_s": {"a": {"300 K": [0.14, 1.3, 10, 41], "600 K": [0.11, 1.1, 8.7, 39], "900 K": [0.085, 0.83, 7.3, 37]}, "c": {"300 K": [0.0032, 0.027, null, 4.3], "600 K": [0.0022, 0.021, 0.22, 3.7], "900 K": [0.0026, 0.026, 0.29, 3.1]}}, "undoped_seebeck_coefficient_microvolt_per_K": {"600 K": -166, "900 K": -154}, "undoped_seebeck_coefficient_with_scattering_by_density_of_states_microvolt_per_K": {"600 K": -611, "900 K": -441}, "undoped_seebeck_coefficient_by_axis_microvolt_per_K": {"a": {"600 K": -121, "900 K": -127}, "c": {"600 K": -931, "900 K": -602}}, "undoped_conductivity_over_relaxation_time_1e18_per_ohm_m_s": {"600 K": 6.5e-05, "900 K": 0.0043}, "undoped_conductivity_over_relaxation_time_by_axis_1e18_per_ohm_m_s": {"a": {"600 K": 9.2e-05, "900 K": 0.0061}, "c": {"600 K": 1.1e-05, "900 K": 0.00075}}, "undoped_carriers_of_each_sign_per_cm3": {"600 K": 370000000000000.0, "900 K": 2.9e+16}, "fermi_level_below_the_valence_band_top_eV": {"300 K": [-0.06, 0.01, 0.12, 0.41], "600 K": [-0.18, -0.06, 0.1, 0.39], "900 K": [-0.33, -0.15, 0.05, 0.37]}, "conductivity_mass_in_electron_masses": {"300 K": [0.31, 0.32, 0.41, 0.97], "600 K": [0.39, 0.4, 0.48, 1.0], "900 K": [0.49, 0.5, 0.57, 1.1]}, "seebeck_mass_in_electron_masses": {"300 K": [0.55, 0.55, 0.49, 0.74], "600 K": [0.54, 0.54, 0.54, 0.74], "900 K": [0.57, 0.57, 0.59, 0.79]}, "highest_power_factor_over_relaxation_time_1e10_W_per_m_K2_s": {"300 K": 5.1, "600 K": 10, "900 K": 17}, "doping_at_that_power_factor_per_cm3": {"300 K": 2e+19, "600 K": 6e+19, "900 K": 1e+20}, "seebeck_coefficient_at_that_power_factor_microvolt_per_K": {"300 K": 159, "600 K": 164, "900 K": 159}, "gap_of_these_bands_eV": 1.13}, "structure": {"cell": {"a": 5, "c": 17.686}, "sites": [["Ba", "2a", 0, 0, 0], ["Sr", "2a", 0, 0, 0.3366], ["Sr", "4b", 0, 0.5, 0.1767], ["Sb", "2a", 0, 0, 0.5397], ["Sb", "2a", 0, 0, 0.8085], ["O", "2a", 0, 0, 0.1905]], "relaxed_in": "r²SCAN+rVV10", "starting_structure": "a calculated one, made by putting other elements into a structure from the Materials Project or the Crystallography Open Database and relaxing it with the learned potential PET-OMat"}, "ground_state": {"method": "r²SCAN+rVV10", "program": "dft", "energy_above_hull_meV_per_atom": 0, "magnetic_order": "none"}, "notes_on_the_results": {"notes": ["The bands are r²SCAN's, corrected by a fit to HSE06's own levels at 46 k-points. Near the edges the fit misses a point that is left out of it by about 1 meV, on average.", "The bands have a gap of 1.13 eV, against a gap of 0.93 eV in r²SCAN with spin–orbit coupling.", "Within 0.3 eV of their top, the valence bands have maxima at the zone-boundary point k = (0, 0, 1) (one valley) and at Γ (one valley, 0.19 eV lower). Here k is in the reciprocal axes of the conventional cell. Valleys with a barrier of under 15 meV between them count as one. Where two bands cross, the interpolation can make the crossing look like a valley.", "The sums count the calculated bands' states within 1.2 eV of the band edges, with BoltzTraP2's limit on the Fermi function's argument (fd._FD_XMAX) set to 60. For the second set, our script finds the mean squared velocity at each energy in bins of 0.005 meV, on up to eight randomly shifted k-meshes.", "BoltzTraP2 interpolated the bands from 157 k-points that symmetry leaves distinct, and misses further points near the edges by about 1 meV. The crystal's lattice planes lie up to 8.8 Å apart, so each k-point near a band edge was put on a line of 12 across the zone, at right angles to those planes. As a check, the sums were repeated with lines of half as many, and with a Fourier series that is smoother from one line to the next, each time with other random shifts. That changes the given tables of Seebeck coefficients and conductivities by 3% or less, with a coefficient's size taken as at least 86 μV/K and at most 500. The values along an axis are null wherever it conducts under 2% as well as the best, since the fit's errors of a few meV can exceed the bands' own dispersion along it.", "The undoped values hang on the gap, and the coefficient above all on the assumption that electrons and holes have the same relaxation time. At 600 and 900 K they hold only for a perfect crystal, since a real one's defects can outnumber so few carriers. At 300 K so few carriers cross the gap that they aren't given.", "The values without an axis are for grains of all orientations side by side. It can conduct under 5% as well along c as it does at best, so the coefficient there is of little use, and a few carriers of the other sign can set it."]}, "run_times": {"this_property": ["r²SCAN single point, 2 runs (7 atoms): 10 s (243 k-points) and 11 s (75 k-points) on 4 vCPUs (AMD EPYC).", "r²SCAN single point with band energies, 6 runs (7 atoms, 75 k-points): from 8 s (bands at 6 k-points) to 19 s (bands at 50 k-points) on 4 vCPUs (AMD EPYC), summing to 70 s.", "r²SCAN+SOC single point with band energies, 3 runs (7 atoms, 75 k-points): from 15 s (bands at 30 k-points) to 18 s (bands at 39 k-points) on 16 vCPUs (AMD EPYC), summing to 49 s.", "r²SCAN+SOC single point with band energies (7 atoms, 75 k-points, bands at 6 k-points): 22 s on 4 vCPUs (AMD EPYC).", "Gaussian-process model of a hybrid's correction to the bands, 3 runs: 1 s each on 4 vCPUs, summing to 3 s.", "HSE06+SOC single point with band energies, 2 runs (7 atoms, 25 k-points, light settings): 1.8 min (bands at 18 k-points) and 1.9 min (bands at 22 k-points) on 16 vCPUs (AMD EPYC).", "r²SCAN+SOC single point with band energies (7 atoms, 75 k-points, bands at 86 k-points): 72 s on 16 vCPUs (Intel Xeon).", "BoltzTraP2, band interpolation and Boltzmann transport, 3 runs (7 atoms, 14 bands): from 12 s (157 irreducible k-points) to 18 s (106 irreducible k-points) on 4 vCPUs (AMD EPYC), summing to 48 s.", "BoltzTraP2, band interpolation and search for valleys (7 atoms, 14 bands, 77 irreducible k-points): 4 s on 4 vCPUs (AMD EPYC).", "Together these used 1.7 vCPU-hours."]}}